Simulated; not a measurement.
{"series": "A molecule breaks one of a surface atom's bonds (the proton's relay: none; the surface: Si(111), with one H on each top Si atom; the site: 1; the bond: to *Si (a back bond); the atom's end groups: (OH)₃; the atom's bonds to the solid: 1; the added atom: Si)", "what_changes": "the etchant", "about": "These values are gathered from the members' own records, and the series may have further members that aren't given here. A pair of members is compared in the methods that have both. The methods disagree on it if two put it in opposite orders, each by more than any stated margin, and it's otherwise too close to tell if one is within that margin. Signs are counted likewise. A percentage is null where the mean size is within the margin. Agreement between methods doesn't show that they're right.", "quantities": [{"quantity": "the barrier from the lowest earlier minimum on the surface to the saddle, in eV"}, {"quantity": "the largest rise on the whole way from the reactants to the products, any desorption included, in eV"}, {"quantity": "the saddle's energy from the gas, in eV"}, {"quantity": "the adsorption energy, in eV", "methods_and_checks": ["Plane-wave PAW DFT on slabs in VASP 6.6.1, with no zero-point terms. A learned potential proposed the structures, r²SCAN+rVV10 converged them, and any other method is a single point on those. Where 17 saddles from the same search were set against experiments, mostly for small molecules on silicon and metals, r²SCAN+rVV10's energy from the gas was off by 0.38 eV on average (70% of their mean size), and too low in 16. Against seven measured activation energies of eliminations from silanes, halodisilanes and germanes in the gas, r²SCAN+rVV10 with zero-point terms was off by 0.18 eV on average (8%), and missed our mark on the changes between like reactions (0.28 eV off, or about 100% of their mean size). On those molecules ωB97M-V (7%) and CCSD(T) (5%) met our marks. The highest step of one atom's removal didn't predict the measured activation energies of eight whole etches of Si and SiO₂, and missed our mark. Three of those, all by halogens or their atoms, had a stage for which no path to a stable product was found, and the other five were off by 0.8 eV on average (about 80%). These checks, and any counts of repeated searches, are from calculations in our DFT code, another code. The quickest 26 of 28 steps that were searched afresh in both codes had the same sort of outcome, though in one a search found only a part of the path. Their r²SCAN+rVV10 barriers and other energies differed by a mean 0.018 eV (under 2%), and by at most 0.05 eV but for two reaction energies (0.13 and 0.28 eV), whose searches probably found different products. The other 2 weren't compared. RPBE has no dispersion term, so can put a state that dispersion binds, as it does a large adsorbed molecule, far too high. The methods' agreement is therefore also counted without it. A value “on a cluster” is a hybrid's on the slab, corrected to the named method on a cluster that is cut from it, and so isn't independent of that hybrid's."], "agreement": {"margin": 0.03, "all methods but CCSD(T) on a cluster and RPBE and ωB97M-V on a cluster": {"on_each_pair's_order": {"agree": 1, "disagree": 0}}, "all methods": {"on_each_pair's_order": {"agree": 1, "disagree": 0}}, "HSE06-D3(BJ) against r²SCAN+rVV10": {"on_each_pair's_order": {"agree": 1, "disagree": 0}, "mean_difference": 0.03, "mean_absolute_difference_as_percent_of_the_mean_size": 6.1}, "rev-vdW-DF2 against r²SCAN+rVV10": {"on_each_pair's_order": {"agree": 1, "disagree": 0}, "mean_difference": 0.04, "mean_absolute_difference_as_percent_of_the_mean_size": 8.2}, "CCSD(T) on a cluster against r²SCAN+rVV10": {"on_each_pair's_order": {"agree": 1, "disagree": 0}, "mean_difference": 0.085, "mean_absolute_difference_as_percent_of_the_mean_size": 17.3}, "RPBE against r²SCAN+rVV10": {"on_each_pair's_order": {"agree": 1, "disagree": 0}, "mean_difference": 0.315, "mean_absolute_difference_as_percent_of_the_mean_size": 64.3}, "ωB97M-V on a cluster against r²SCAN+rVV10": {"on_each_pair's_order": {"agree": 1, "disagree": 0}, "mean_difference": 0.06, "mean_absolute_difference_as_percent_of_the_mean_size": 12.2}}}, {"quantity": "the reaction energy, in eV", "methods_and_checks": ["Plane-wave PAW DFT on slabs in VASP 6.6.1, with no zero-point terms. A learned potential proposed the structures, r²SCAN+rVV10 converged them, and any other method is a single point on those. Where 17 saddles from the same search were set against experiments, mostly for small molecules on silicon and metals, r²SCAN+rVV10's energy from the gas was off by 0.38 eV on average (70% of their mean size), and too low in 16. Against seven measured activation energies of eliminations from silanes, halodisilanes and germanes in the gas, r²SCAN+rVV10 with zero-point terms was off by 0.18 eV on average (8%), and missed our mark on the changes between like reactions (0.28 eV off, or about 100% of their mean size). On those molecules ωB97M-V (7%) and CCSD(T) (5%) met our marks. The highest step of one atom's removal didn't predict the measured activation energies of eight whole etches of Si and SiO₂, and missed our mark. Three of those, all by halogens or their atoms, had a stage for which no path to a stable product was found, and the other five were off by 0.8 eV on average (about 80%). These checks, and any counts of repeated searches, are from calculations in our DFT code, another code. The quickest 26 of 28 steps that were searched afresh in both codes had the same sort of outcome, though in one a search found only a part of the path. Their r²SCAN+rVV10 barriers and other energies differed by a mean 0.018 eV (under 2%), and by at most 0.05 eV but for two reaction energies (0.13 and 0.28 eV), whose searches probably found different products. The other 2 weren't compared. RPBE has no dispersion term, so can put a state that dispersion binds, as it does a large adsorbed molecule, far too high. The methods' agreement is therefore also counted without it. A value “on a cluster” is a hybrid's on the slab, corrected to the named method on a cluster that is cut from it, and so isn't independent of that hybrid's."], "agreement": {"margin": 0.03, "all methods but CCSD(T) on a cluster and RPBE and ωB97M-V on a cluster": {"on_each_pair's_order": {"agree": 1, "disagree": 0}}, "all methods": {"on_each_pair's_order": {"agree": 1, "disagree": 0}}, "HSE06-D3(BJ) against r²SCAN+rVV10": {"on_each_pair's_order": {"agree": 1, "disagree": 0}, "mean_difference": 0.235, "mean_absolute_difference_as_percent_of_the_mean_size": 22.5}, "rev-vdW-DF2 against r²SCAN+rVV10": {"on_each_pair's_order": {"agree": 1, "disagree": 0}, "mean_difference": 0.17, "mean_absolute_difference_as_percent_of_the_mean_size": 16.3}, "CCSD(T) on a cluster against r²SCAN+rVV10": {"on_each_pair's_order": {"agree": 1, "disagree": 0}, "mean_difference": 0.05, "mean_absolute_difference_as_percent_of_the_mean_size": 4.8}, "RPBE against r²SCAN+rVV10": {"on_each_pair's_order": {"agree": 1, "disagree": 0}, "mean_difference": -0.23, "mean_absolute_difference_as_percent_of_the_mean_size": 22.0}, "ωB97M-V on a cluster against r²SCAN+rVV10": {"on_each_pair's_order": {"agree": 1, "disagree": 0}, "mean_difference": 0.03, "mean_absolute_difference_as_percent_of_the_mean_size": 2.9}}}]}